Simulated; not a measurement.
{"formula": "Ba3Au4As4", "space_group": "C2/m", "property": "Bader charges", "method": {"name": "r²SCAN+rVV10, with Bader's analysis of the density", "program": "our DFT code", "known_error": "In our tests on over 100 crystals, our DFT code's and VASP's mean charges of an element differed by 0.01 e in the median, and by about 0.3 e at most, in perchlorates, where our DFT code's match a calculation with all the electrons."}, "notes": ["Sites are numbered by element in the order of the structure's list, and are given only where an element's atoms differ by 0.05 e or more.", "A Bader charge is not an oxidation state: in a salt it's usually smaller, and in an alloy it also counts how the atoms share the space.", "Our own script averages the atoms' charges, and gives any maximum of the density on a bond between two like atoms of a non-metal or metalloid to those atoms.", "Electrons between the atoms, as in an electride, count as an atom's unless the density has a maximum there.", "The values leave out spin–orbit coupling."], "values": {"mean_charges_e": {"Ba": 1.35, "Au": -0.52, "As": -0.48}, "charges_of_unlike_sites_e": {"Au1": -0.68, "Au2": -0.37, "As1": -0.33, "As2": -0.64}, "mean_basin_volumes_Å3": {"Ba": 26.2, "Au": 25.5, "As": 24.5}}, "structure": {"cell": {"a": 26.536, "b": 4.535, "c": 4.696, "beta": 99.86}, "sites": [["Ba", "2a", 0, 0, 0], ["Ba", "4i", 0.3502, 0, 0.8488], ["Au", "4i", 0.0976, 0, 0.5924], ["Au", "4i", 0.2562, 0, 0.3073], ["As", "4i", 0.1955, 0, 0.7437], ["As", "4i", 0.4507, 0, 0.4448]], "relaxed_in": "r²SCAN+rVV10", "starting_structure": "a calculated one from the Alexandria database"}, "ground_state": {"method": "r²SCAN+rVV10", "program": "our DFT code", "energy_above_hull_meV_per_atom": 57, "magnetic_order": "none"}, "run_times": {"this_property": ["Our DFT code, r²SCAN+rVV10 single point with Bader charges (11 atoms, 324 k-points): 25 s on 16 vCPUs (AMD EPYC)."]}}